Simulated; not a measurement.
{"formula": "Ba2MgAs2", "space_group": "Ibam", "property": "dielectric response", "method": {"name": "r²SCAN perturbation theory for the field, and r²SCAN+rVV10 finite displacements for the vibrations, at 0 K", "program": "dft", "known_error": "In our tests against measurements, in r²SCAN, electronic permittivities of main-group and closed-shell compounds were typically 4% too high (65 crystals), and static ones under 20 were 4% off (85, mostly measured at room temperature)."}, "notes": ["In our tests on crystals that have gaps under 1.5 eV and no Pb or Bi, the electronic permittivity was up to 40% off.", "The indices and the reflectance, at normal incidence, hold well below the gap and above the vibrations, and the polarisability is by Clausius and Mossotti's relation. A single permittivity is a mean over directions, and the single index and the reflectance follow from the mean electronic permittivity. The principal indices are listed lowest first, and the birefringence is their spread.", "Tensors have x along a and y in the plane of a and b, and a Born tensor is that of the atom at its site's listed position, with a row for each direction of the field.", "The listed frequencies are harmonic, at Γ and transverse, with each degenerate set given once. Stability away from Γ wasn't calculated."], "caution": "Some of these results are doubtful; see the notes after them.", "values": {"static_permittivity": 19.2, "electronic_permittivity": 8.05, "ionic_permittivity": 11.2, "refractive_index": 2.84, "principal_refractive_indices": [2.769, 2.771, 2.969], "birefringence": 0.2, "reflectance_below_the_gap": 0.229, "electronic_polarisability_Å3_per_formula_unit": 26.5, "static_permittivity_tensor": [[18.4, 0, 0], [0, 15.3, 0], [0, 0, 24.0]], "electronic_permittivity_tensor": [[7.68, 0, 0], [0, 7.67, 0], [0, 0, 8.82]], "born_charges_e": [{"site": "Ba", "mean": 2.59, "tensor": [[2.49, 0.36, 0], [0.03, 2.56, 0], [0, 0, 2.71]]}, {"site": "Mg", "mean": 1.58, "tensor": [[1.51, 0, 0], [0, 1.16, 0], [0, 0, 2.05]]}, {"site": "As", "mean": -3.38, "tensor": [[-3.25, -0.47, 0], [-0.46, -3.14, 0], [0, 0, -3.74]]}], "infrared_active_frequencies_cm-1": [64, 76, 86, 95, 104, 125, 141, 243, 266, 278], "permittivity_that_each_adds": [0.02, 0.4, 4.48, 3.07, 0.72, 1.22, 0.27, 0.59, 0.2, 0.2], "other_optical_frequencies_cm-1": [65, 72, 77, 79, 80, 89, 90, 92, 112, 116, 117, 147, 150, 173, 230, 251, 302], "highest_polar_longitudinal_frequency_cm-1": 291}, "structure": {"cell": {"a": 7.138, "b": 13.41, "c": 6.622}, "sites": [["Ba", "8j", 0.1762, 0.3569, 0], ["Mg", "4a", 0, 0, 0.25], ["As", "8j", 0.2111, 0.1094, 0]], "relaxed_in": "r²SCAN+rVV10", "starting_structure": "a guess, made by putting other elements into another crystal's structure, and relaxing or resizing it with learned potentials"}, "ground_state": {"method": "r²SCAN+rVV10", "program": "dft", "energy_above_hull_meV_per_atom": 0, "magnetic_order": "none"}, "notes_on_the_results": {"notes": ["The least direct gap is only 0.92 eV in r²SCAN+rVV10, whose gaps are usually too narrow, so the electronic permittivity and the figures that grow with it may be too large. In our tests r²SCAN's ε∞ was 7% above measurement in GaAs, but 29% in Cu₂O, whose band edge has d states.", "Of the 11.2 that the ions add to the mean permittivity, 4.48 comes from the vibration at 86 cm⁻¹ (kinetic energy 56% As and 39% Ba), 3.07 from that at 95 cm⁻¹ (67% As and 32% Ba) and 1.22 from that at 125 cm⁻¹ (61% As and 34% Ba). The lowest vibration that adds 0.1 or more is at 76 cm⁻¹ (90% Ba), and adds 0.40. The polar vibrations' mean frequency, weighted by what each adds and taken over inverse squares, is 97 cm⁻¹.", "The lowest optical vibration's kinetic energy is 90% Ba, and the highest one's 94% Mg.", "The structure's symmetry forbids piezoelectricity.", "The remaining notes are on the crystal's structure and ground state.", "At its size, the gap in r²SCAN+rVV10 is typically 20 to 40% too narrow, by our tests, and can be under half the real one."]}, "run_times": {"this_property": ["r²SCAN+rVV10 finite-difference Γ-point phonons with their ground state (10 atoms, 75 k-points): 2.0 min on 16 vCPUs (Intel Xeon).", "r²SCAN DFPT permittivity and Born charges with their ground state (10 atoms, 75 k-points, 7×7×7 k-mesh for the density and further k-points of its own for the field's response): 66 s on 16 vCPUs (AMD EPYC).", "Together these used 50 vCPU-minutes."]}}